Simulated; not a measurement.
{"formula": "ScNi3", "space_group": "R-3m", "property": "magnetic ground state among collinear orders", "method": {"name": "r²SCAN", "program": "dft", "known_error": "On metals of V to Ni other than oxides and halides in our tests, it told rightly whether a magnet has a net moment or is an antiferromagnet in 82 of 96, made strong magnets' net moments 14% too large on average, and gave moments to 13 of 22 that have no magnetic order. Its competing phases and elements may have used any of our builds. Put on one zero, their energies agreed within 0.13 meV per atom in nine of ten, but about one magnetic run in fifty ended in another state."}, "notes": ["The moments are spins alone, and a site's is that within a sphere whose radius is about 0.4 of its atom's shortest bond.", "A label such as Sc1 counts that element's sites, in the structure's order.", "Moments that are too large can reverse the polarisation's sign, as they do in iron.", "In our tests r²SCAN made most magnetic metals' net moments too large, a few by over half. A weak moment can be several times too large, and even a large one may not be real."], "caution": "Some of these results are doubtful; see the notes after them.", "structure": {"cell": {"a": 4.773, "c": 23.52}, "sites": [["Sc", "3a", 0, 0, 0], ["Sc", "6c", 0, 0, 0.1393], ["Ni", "3b", 0, 0, 0.5], ["Ni", "6c", 0, 0, 0.3337], ["Ni", "18h", 0.1651, 0.8349, 0.25]], "relaxed_in": "r²SCAN", "starting_structure": "a calculated one from the Alexandria database"}, "values": {"magnetic_order": "ferromagnetic", "kind_of_order_is_decided_in_this_method": true, "net_moment_μB_per_formula_unit": 0.67, "magnetisation_T": 0.15, "site_moments_μB": {"Sc1": -0.08, "Sc2": -0.08, "Ni1": 0.2, "Ni2": 0.34, "Ni3": 0.31}, "spin_polarisation_at_fermi_level_percent": -45, "list_of_orders": [{"order": "parallel spins", "energy_meV_per_magnetic_atom": 0}, {"order": "no moments", "energy_meV_per_magnetic_atom": 9.5}]}, "ground_state": {"method": "r²SCAN", "program": "dft", "energy_above_hull_meV_per_atom": 0}, "notes_on_the_results": {"notes": ["By their coarse meshes of k-points, the list's energies can be several meV off.", "The polarisation is averaged over about 0.1 eV, and is negative since it favours the minority spin.", "Learned potentials relaxed some other structures of this formula and put them higher, and DFT didn't calculate them, so one may still be lower.", "DFT often gives a metal weak moments that the real one lacks, so this one's may not be real.", "This is the lowest state found from seven collinear starts. The list's distances and energies, per Ni, are from rougher runs with fewer k-points, on the structure relaxed from parallel spins. With the two compared states relaxed and with the full k-points, the best other state lies 8.1 meV per Ni higher."]}}